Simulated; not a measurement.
{"formula": "Al2CrO5", "space_group": "C2/c", "property": "electric field gradients and quadrupole couplings", "method": {"name": "r²SCAN+U (U = 1 eV on Cr)", "program": "dft", "known_error": "In our tests on 74 crystals, none a known magnet or with a U, 83 quadrupole couplings lay typically 10% from the measured ones, but small ones can be far off, and in four salts with nearly degenerate d orbitals Fe's Mössbauer splittings were mostly 1.6 to 3 times too large."}, "notes": ["The gradients are for atoms at rest. Vzz is the tensor's principal value of largest size. A coupling is the size of eQVzz/h, for the isotope's tabulated quadrupole moment Q (Stone, IAEA, INDC(NDS)-0833, 2021). A site's number counts its element's sites in the structure's order.", "The gradients are those of the magnetic state, whose order, uneven filling of the orbitals or slight distortion can give a site a gradient or an asymmetry that the structure's symmetry forbids. Where it makes a site's atoms differ, the largest is given. An NQR line leaves out the hyperfine field of that order, which would split it.", "The remaining notes are on the crystal's structure and ground state.", "r²SCAN+U can choose the wrong magnetic order, or give one to a crystal that really has none."], "caution": "Some of these results are doubtful; see the notes after them.", "values": {"sites": {"Al": {"Vzz_1e21_V_per_m2": 0.79, "asymmetry": 0.58, "Vzz_axis": "towards a neighbouring O", "isotope": "27Al", "quadrupole_coupling_size_MHz": 2.79, "highest_NQR_line_MHz": 0.791}, "Cr": {"Vzz_1e21_V_per_m2": 8.48, "asymmetry": 0.67, "isotope": "53Cr", "quadrupole_coupling_size_MHz": 30.8, "highest_NQR_line_MHz": 16.5}, "O1": {"Vzz_1e21_V_per_m2": -4.79, "asymmetry": 0.62, "isotope": "17O", "quadrupole_coupling_size_MHz": 2.97, "highest_NQR_line_MHz": 0.836}, "O2": {"Vzz_1e21_V_per_m2": 4.42, "asymmetry": 0.95, "isotope": "17O", "quadrupole_coupling_size_MHz": 2.74, "highest_NQR_line_MHz": 0.73}, "O3": {"Vzz_1e21_V_per_m2": 2.64, "asymmetry": 0.37, "isotope": "17O", "quadrupole_coupling_size_MHz": 1.63, "highest_NQR_line_MHz": 0.478}}}, "structure": {"cell": {"a": 9.45, "b": 4.896, "c": 6.751, "beta": 111.66}, "sites": [["Al", "8f", 0.1286, 0.4882, 0.2156], ["Cr", "4a", 0, 0, 0], ["O", "4e", 0, 0.8012, 0.25], ["O", "8f", 0.0843, 0.3472, 0.4467], ["O", "8f", 0.1882, 0.1505, 0.1543]], "relaxed_in": "r²SCAN+U (U = 1 eV on Cr)", "starting_structure": "a calculated one from the Alexandria database"}, "ground_state": {"method": "r²SCAN+U", "program": "dft", "energy_above_hull_meV_per_atom": 50, "magnetic_order": "ferromagnetic", "kind_of_order_is_decided_in_this_method": false}, "notes_on_the_results": {"notes": ["By Löwdin's projections, Al's p orbital along the axis of Vzz holds 0.41 electrons, and the two across it 0.42 each on average. These counts move charge from anions to cations, so they compare only between sites with like neighbours, and to about 0.03 electron. In our tests an imbalance of under 0.2 electron followed the gradient poorly.", "Where the asymmetry is near 1, Vzz's sign and axis say little.", "The remaining notes are on the crystal's structure and ground state.", "The magnetic order is undecided, since the lowest states are too close to rank with confidence.", "The gap depends on the order: in r²SCAN+U and on the same k-points, another state, with opposed spins and no net moment, has a gap that is 0.25 eV wider.", "The electrons with a U may settle in several states, and this is the lowest that a search found in this cell.", "In our tests on oxides of tetravalent or pentavalent Cr, so narrow a gap in r²SCAN with a U was typically a quarter of HSE06's. So it may be several times too narrow, though the only one that we could set against measurement was too wide."]}, "run_times": {"this_property": ["r²SCAN+U single point with electric field gradients (16 atoms, 288 k-points, spin-polarised): 20 s on 16 vCPUs (AMD EPYC).", "r²SCAN+U single point (16 atoms, 288 k-points, spin-polarised): 25 s on 16 vCPUs (AMD EPYC).", "Together these used 12 vCPU-minutes."]}}